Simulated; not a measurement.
{"formula": "LaYPd4Al2", "space_group": "P-6m2", "property": "electric field gradients and quadrupole couplings", "method": {"name": "r²SCAN", "program": "our DFT code", "known_error": "In our tests on 74 crystals, 83 quadrupole couplings of various elements lay typically 10% from the measured ones, and within 25% four times in five, though small ones can be far off."}, "notes": ["The gradients are for atoms at rest. Vzz is the tensor's principal value of largest size. A coupling is the size of eQVzz/h, for the isotope's tabulated quadrupole moment Q (Stone, IAEA, INDC(NDS)-0833, 2021). A site's number counts its element's sites in the structure's order."], "caution": "Some of these results are doubtful; see the notes after them.", "structure": {"cell": {"a": 4.384, "c": 9.485}, "sites": [["La", "1a", 0, 0, 0], ["Y", "1d", "1/3", "2/3", 0.5], ["Pd", "2g", 0, 0, 0.3327], ["Pd", "2h", "1/3", "2/3", 0.1905], ["Al", "2i", "2/3", "1/3", 0.2637]], "relaxed_in": "r²SCAN", "starting_structure": "a calculated one from the Open Quantum Materials Database"}, "values": {"sites": {"La": {"Vzz_1e21_V_per_m2": -13.5, "asymmetry": 0.0, "isotope": "139La", "quadrupole_coupling_size_MHz": 67.4, "highest_NQR_line_MHz": 14.4}, "Y": {"Vzz_1e21_V_per_m2": -5.02, "asymmetry": 0.0}, "Pd1": {"Vzz_1e21_V_per_m2": 2.16, "asymmetry": 0.0, "isotope": "105Pd", "quadrupole_coupling_size_MHz": 34.5, "highest_NQR_line_MHz": 10.3}, "Pd2": {"Vzz_1e21_V_per_m2": 8.1, "asymmetry": 0.0, "isotope": "105Pd", "quadrupole_coupling_size_MHz": 129, "highest_NQR_line_MHz": 38.8}, "Al": {"Vzz_1e21_V_per_m2": 3.51, "asymmetry": 0.0, "Vzz_axis": "along c", "isotope": "27Al", "quadrupole_coupling_size_MHz": 12.4, "highest_NQR_line_MHz": 3.73}}}, "ground_state": {"method": "r²SCAN", "program": "our DFT code", "energy_above_hull_meV_per_atom": 7, "magnetic_order": "none"}, "notes_on_the_results": {"notes": ["By Löwdin's projections, Al's p orbital along the axis of Vzz holds 0.65 electrons, and the two across it 0.82 each on average. These counts move charge from anions to cations, so they compare only between sites with like neighbours, and to about 0.03 electron. In our tests an imbalance of under 0.2 electron followed the gradient poorly.", "The gradient at Pd1 and Pd2 is what is left of large parts that cancel. In our repeats of gradients over 0.3 × 10²¹ V/m² that passed our other checks, our DFT code's and VASP's sizes differed by over a quarter at 3 of 36 sites of Pd and 12 of 55 of Pt.", "At La, Y, Pd1 and Pd2, a coarser mesh of k-points may change the gradient by up to a quarter, or by 0.04 × 10²¹ V/m² where it is small."]}, "run_times": {"this_property": ["Our DFT code, r²SCAN single point with electric field gradients (8 atoms, 3,249 k-points): 15 s on 16 vCPUs (AMD EPYC).", "Our DFT code, r²SCAN single point with electric field gradients (8 atoms, 1,575 k-points): 36 s on 4 vCPUs (AMD EPYC).", "Our DFT code, r²SCAN single point (8 atoms, 726 k-points): 26 s on 4 vCPUs (AMD EPYC).", "Together these used 8.1 vCPU-minutes."]}}